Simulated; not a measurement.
{"formula": "Ag2Al2Se3S", "space_group": "C2", "property": "a calculation that gave no result", "of": {"calculation": "a switching path"}, "method": {"name": "a switching path, for the crystal as relaxed in r²SCAN", "program": "The DFT code for the ground state"}, "notes": ["The remaining notes are on the crystal's structure and ground state.", "r²SCAN puts Cu's and Ag's filled d levels too high, so such a compound's gap is typically 0.6 to 1.1 eV too narrow, and can close."], "structure": {"cell": {"a": 12.223, "b": 5.982, "c": 5.883, "beta": 118.28}, "sites": [["Ag", "4c", 0.1158, 0, 0.8415], ["Al", "4c", 0.1233, 0.489, 0.3775], ["Se", "2a", 0, 0.7069, 0], ["Se", "4c", 0.2539, 0.7348, 0.7204], ["S", "2b", 0, 0.296, 0.5]], "relaxed_in": "r²SCAN", "starting_structure": "a calculated one from the Open Quantum Materials Database"}, "ground_state": {"method": "r²SCAN", "program": "dft", "energy_above_hull_meV_per_atom": 3, "magnetic_order": "none"}, "notes_on_the_results": {"notes": ["The polarisation would be the change from a reference, a non-polar structure halfway to the reversed crystal, and each one that DFT was given couldn't be relaxed, or changed too far as it relaxed. The search found only far references, which take a large shear, or a shift of over 1.2 Å for some atom or 0.56 Å as a root mean square. A real crystal may well not switch by so long a route. Of six far references that were found, DFT was given only the two that a learned potential, PET-OMat, chose after relaxing each itself. No value here is the potential's."]}, "run_times": {"this_calculation": ["The learned potential PET-OMat, screening of polarisation-switching paths (8 atoms, 6 paths): 22 s on 4 vCPUs (AMD EPYC).", "r²SCAN relaxation, 2 runs (8 atoms): 34 s (48 k-points, 12 steps) and 39 s (72 k-points, 19 steps) on 4 vCPUs (AMD EPYC).", "r²SCAN relaxation, 4 runs (8 atoms): from 12 s (240 k-points, 8 steps) to 30 s (216 k-points, 19 steps) on 16 vCPUs (AMD EPYC), summing to 88 s.", "r²SCAN single point (8 atoms, 540 k-points): 38 s on 4 vCPUs (AMD EPYC).", "Together these used 32 vCPU-minutes."]}}